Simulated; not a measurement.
{"formula": "LiNiIrF6", "space_group": "P4_2nm", "property": "electric field gradients and quadrupole couplings", "method": {"name": "r²SCAN+U (U = 2.4 eV on Ni)", "program": "our DFT code", "known_error": "These runs use our DFT code's usual PAW data, as the ground state did."}, "notes": ["The gradients are for atoms at rest. Vzz is the tensor's principal value of largest size. A coupling is the size of eQVzz/h, for the isotope's tabulated quadrupole moment Q (Stone, IAEA, INDC(NDS)-0833, 2021). A site's number counts its element's sites in the structure's order.", "Spin–orbit coupling is left out, which can move the gradients at and beside Ir. In our tests it moved some heavy elements' by next to nothing, and Bi's in Bi₂Se₃ by over half.", "The gradients are those of the magnetic state, whose order, uneven filling of the orbitals or slight distortion can give a site a gradient or an asymmetry that the structure's symmetry forbids. Where it makes a site's atoms differ, the largest is given. An NQR line leaves out the hyperfine field of that order, which would split it.", "The remaining notes are on the crystal's structure and ground state.", "In our tests on five chlorides and bromides, the gap in r²SCAN with a U was up to 1.5 eV too narrow. We have tested no fluoride, whose gap may be several eV too narrow.", "With spin–orbit coupling a gap in r²SCAN+U is usually too narrow, so it needn't be nearer the real one than the gap without.", "r²SCAN+U can choose the wrong magnetic order, or give one to a crystal that really has none."], "caution": "Some of these results are doubtful; see the notes after them.", "structure": {"cell": {"a": 4.649, "c": 9.297}, "sites": [["Li", "2a", 0, 0, 0], ["Ni", "2a", 0, 0, 0.3297], ["Ir", "2a", 0, 0, 0.6659], ["F", "4c", 0.1941, 0.1941, 0.498], ["F", "4c", 0.1946, 0.1946, 0.1645], ["F", "4c", 0.1953, 0.1953, 0.8332]], "relaxed_in": "r²SCAN+U (U = 2.4 eV on Ni)", "starting_structure": "a calculated one from the Alexandria database"}, "values": {"sites": {"Li": {"Vzz_1e21_V_per_m2": -0.021, "asymmetry": 0.35, "isotope": "7Li", "quadrupole_coupling_size_MHz": 0.021, "highest_NQR_line_MHz": 0.011}, "Ni": {"Vzz_1e21_V_per_m2": -0.86, "asymmetry": 0.4, "isotope": "61Ni", "quadrupole_coupling_size_MHz": 3.39, "highest_NQR_line_MHz": 1.74}, "Ir": {"Vzz_1e21_V_per_m2": 6.56, "asymmetry": 0.56, "Vzz_axis": "along c", "isotope": "191Ir", "quadrupole_coupling_size_MHz": 129, "highest_NQR_line_MHz": 68.0}, "F1": {"Vzz_1e21_V_per_m2": 13.4, "asymmetry": 0.8}, "F2": {"Vzz_1e21_V_per_m2": 15.0, "asymmetry": 0.54}, "F3": {"Vzz_1e21_V_per_m2": 14.8, "asymmetry": 0.55}}}, "ground_state": {"method": "r²SCAN+U", "program": "our DFT code", "energy_above_hull_meV_per_atom": 19, "magnetic_order": "antiferromagnetic"}, "notes_on_the_results": {"notes": ["By Löwdin's projections in our DFT code, Ir's d orbitals hold 7.13 electrons, and dxy + dx²−y² − (dxz + dyz)/2 − dz² is +0.21, with z along the axis of Vzz. These counts move charge from anions to cations, so they compare only between sites with like neighbours, and to about 0.03 electron. A positive imbalance makes Vzz more positive, but uneven p orbitals, which aren't counted, often outweigh it.", "The gradient at Ir is less sure than the known error says.", "The gradient at Ni is less sure than the known error says. In our repeats of gradients over 0.3 × 10²¹ V/m² that passed our other checks, our DFT code's and VASP's sizes differed by over a quarter at 17 of 48 sites of Ni, against 4% of the sites of most other elements.", "Where the asymmetry is near 1, Vzz's sign and axis say little.", "The remaining notes are on the crystal's structure and ground state.", "The ground state's band edges weren't searched for again with spin–orbit coupling, so its gap with that may be too wide."]}, "run_times": {"this_property": ["Our DFT code, r²SCAN+U single point with electric field gradients (36 atoms, 96 k-points, spin-polarised): 5.8 min on 4 vCPUs (Intel Xeon).", "Our DFT code, r²SCAN+U single point (36 atoms, 96 k-points, spin-polarised): 3.4 min on 16 vCPUs (Intel Xeon).", "Together these used 78 vCPU-minutes."]}}